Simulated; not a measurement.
{"formula": "CaZnGa", "space_group": "C2/m", "property": "electric field gradients and quadrupole couplings", "method": {"name": "r²SCAN", "program": "dft", "known_error": "In our tests on 74 crystals, 83 quadrupole couplings of various elements lay typically 10% from the measured ones, and within 25% four times in five, though small ones can be far off."}, "notes": ["The gradients are for atoms at rest. Vzz is the tensor's principal value of largest size. A coupling is the size of eQVzz/h, for the isotope's tabulated quadrupole moment Q (Stone, IAEA, INDC(NDS)-0833, 2021)."], "caution": "Some of these results are doubtful; see the notes after them.", "structure": {"cell": {"a": 10.555, "b": 4.454, "c": 7.255, "beta": 133.21}, "sites": [["Ca", "4i", 0.0406, 0, 0.2933], ["Zn", "4i", 0.334, 0, 0.2787], ["Ga", "4i", 0.3372, 0, 0.8887]], "relaxed_in": "r²SCAN", "starting_structure": "a calculated one from the Alexandria database"}, "values": {"sites": {"Ca": {"Vzz_1e21_V_per_m2": 0.88, "asymmetry": 0.07, "isotope": "43Ca", "quadrupole_coupling_size_MHz": 0.864, "highest_NQR_line_MHz": 0.185}, "Zn": {"Vzz_1e21_V_per_m2": 4.32, "asymmetry": 0.11, "isotope": "67Zn", "quadrupole_coupling_size_MHz": 12.8, "highest_NQR_line_MHz": 3.82}, "Ga": {"Vzz_1e21_V_per_m2": 5.77, "asymmetry": 0.28, "Vzz_axis": "at 83° to its shortest bond (to Zn)", "isotope": "69Ga", "quadrupole_coupling_size_MHz": 23.8, "highest_NQR_line_MHz": 12.1}}}, "ground_state": {"method": "r²SCAN", "program": "dft", "energy_above_hull_meV_per_atom": 8, "magnetic_order": "none"}, "notes_on_the_results": {"notes": ["By Löwdin's projections, Ga's p orbital along the axis of Vzz holds 0.89 electrons, and the two across it 1.01 each on average. These counts move charge from anions to cations, so they compare only between sites with like neighbours, and to about 0.03 electron. In our tests an imbalance of under 0.2 electron followed the gradient poorly.", "At Ca and Zn, a coarser mesh of k-points may change the gradient by up to a quarter, or by 0.04 × 10²¹ V/m² where it is small.", "The remaining notes are on the crystal's structure and ground state.", "The crystal lies 8 meV per atom above another structure of this formula, one from our own calculations in space group Imm2."]}, "run_times": {"this_property": ["r²SCAN single point with electric field gradients, 2 runs (6 atoms): 13 s (1,440 k-points) and 24 s (3,240 k-points) on 16 vCPUs (AMD EPYC).", "r²SCAN single point (6 atoms, 768 k-points): 28 s on 4 vCPUs (AMD EPYC).", "Together these used 12 vCPU-minutes."]}}